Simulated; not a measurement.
{"formula": "CdMoTeO6", "space_group": "P-42_1m", "property": "relaxed structure and ground state", "method": {"name": "r²SCAN+rVV10", "program": "dft", "spin_orbit_shift_from": {"band gap": "r²SCAN+rVV10+SOC", "formation energy": "r²SCAN+rVV10+SOC"}, "in_general": "The crystal is relaxed with density functional theory in a plane-wave PAW code, using r²SCAN+rVV10, with spin. That is r²SCAN, a meta-GGA functional, with the nonlocal rVV10 term for dispersion forces. DFT starts from a learned potential's guess (PET-MAD or PET-OMat) where that lies near the starting structure, and from the starting structure too where the guess goes far. A few collinear magnetic orders are tried wherever a moment survives, and the relaxation keeps the starting symmetry unless such an order lowers it. All this is at 0 K, for perfectly ordered crystals, without zero-point energy, spin–orbit coupling or a Hubbard U."}, "values": {"volume_Å3_per_atom": 13.83, "density_g_per_cm3": 5.76, "formation_energy_eV_per_atom": -1.681, "cohesive_energy_eV_per_atom": 4.67, "band_gap_eV": 3.46, "least_direct_gap_eV": 3.54, "formation_energy_with_spin_orbit_eV_per_atom": -1.673, "band_gap_with_spin_orbit_eV": 3.43, "magnetic_order": "none"}, "structure": {"cell": {"a": 5.261, "c": 8.991}, "sites": [["Cd", "2a", 0, 0, 0], ["Mo", "2c", 0, 0.5, 0.3155], ["Te", "2c", 0, 0.5, 0.7383], ["O", "4e", 0.1821, 0.6821, 0.4321], ["O", "4e", 0.2823, 0.7823, 0.7869], ["O", "4e", 0.306, 0.806, 0.1258]], "relaxed_in": "r²SCAN+rVV10", "starting_structure": "a measured one from the Crystallography Open Database", "before_relaxation": {"space_group": "P-42_1m", "cell": {"a": 5.286, "c": 9.066}, "sites": [["Cd", "2a", 0, 0, 0], ["Mo", "2c", 0, 0.5, 0.314], ["Te", "2c", 0, 0.5, 0.7424], ["O", "4e", 0.1803, 0.6803, 0.4299], ["O", "4e", 0.2821, 0.7821, 0.7872], ["O", "4e", 0.309, 0.809, 0.1231]]}}, "measured": ["Measured at an unlisted temperature: a = 5.286 Å and c = 9.066 Å (Zhao et al., Journal of Materials Chemistry C, 2013; COD 7233205). The relaxed volume is 1.8% smaller. In the measured cell, the relaxed fractional coordinates put every atom within 0.04 Å of its measured place."], "notes_on_the_results": {"notes": ["Relaxed CdMoTeO₆: space group P-42_1m, 18 atoms in the primitive cell, 13.83 Å³ per atom, 5.76 g/cm³", "Neighbours: Cd has 8 O (4 at 2.22 and 4 at 2.68 Å). Mo has 4 O (2 at 1.71 and 2 at 1.86 Å) [MoO₄ tetrahedron, angles 105 to 121°]. Te has 4 O (2 at 1.89 and 2 at 2.15 Å, the nearest two 100° apart). O1 has 1 Mo at 1.71 Å. O2 has 1 Mo at 1.86 Å, 1 Te at 2.15 Å (Mo–O–Te 139°) and 2 Cd at 2.68 Å. O3 has 1 Te at 1.89 Å and 2 Cd at 2.22 Å. The shortest Cd–Cd distance is 3.72 Å and Cd–Mo 3.87 Å.", "The strongest bonds, judged by their lengths, form layers, and the shortest contact between those is O–O at 2.99 Å.", "Formation energy: −1.681 eV per atom, from hcp Cd (space group P6_3/mmc), bcc Mo (space group Im-3m), trigonal Te (space group P3_121) and O₂ molecules.", "Magnetism: no moments survive from a start with parallel spins.", "Band gap (r²SCAN+rVV10): 3.46 eV, indirect, from a point near k = (0.21, 0, 0.5) to a point near k = (0.46, 0, 0.5). At their nearest, the two edges' k-points lie 0.29 Å⁻¹ apart. The least direct gap is 3.54 eV, at a point near k = (0.46, 0.04, 0.5). Here k is in the reciprocal axes of the conventional cell.", "Band gap in r²SCAN+rVV10, with spin–orbit coupling: 3.43 eV, against 3.46 eV without it. With it the least direct gap is 3.51 eV.", "In r²SCAN+rVV10 the coupling raises the formation energy by 0.008 eV per atom, to −1.673."]}, "run_times": {"this_calculation": ["r²SCAN+rVV10 single point, 2 runs (18 atoms, 36 k-points): 8 s and 13 s (spin-polarised) on 4 vCPUs (AMD EPYC).", "r²SCAN+rVV10 relaxation (18 atoms, 36 k-points, 8 steps): 19 s on 4 vCPUs (AMD EPYC).", "r²SCAN+rVV10 relaxation (18 atoms, 150 k-points, 2 steps): 9 s on 16 vCPUs (Intel Xeon).", "r²SCAN+rVV10 single point with band energies, 2 runs (18 atoms, 36 k-points): 9 s (bands at 35 k-points) and 12 s (bands at 45 k-points) on 16 vCPUs (Intel Xeon).", "r²SCAN+rVV10 single point with band energies (18 atoms, 36 k-points, bands at 29 k-points): 15 s on 4 vCPUs (AMD EPYC).", "r²SCAN+rVV10+SOC single point with band energies (18 atoms, 36 k-points, bands at 13 k-points): 41 s on 16 vCPUs (Intel Xeon).", "Together these used 23 vCPU-minutes."]}}